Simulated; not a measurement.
{"formula": "BaOsO3", "space_group": "Pm-3m", "property": "altermagnetism and spin splitting", "method": {"name": "r²SCAN", "program": "dft", "known_error": "Its classing of a given order agreed with a second analysis for all 137 antiferromagnets in our tests, so it is as sure as the calculated order and structure."}, "notes": ["These values belong to the calculated collinear order, which may well not be the real one, and another order would have others.", "The values leave out spin–orbit coupling.", "The remaining notes are on the crystal's structure and ground state.", "A real form can lie above another if it is made at high pressure or temperature. DFT can also misrank two forms, as r²SCAN puts rutile above anatase, and hcp Co above bcc.", "Without a U, r²SCAN can turn an insulating oxide or halide with moments into a metal.", "The magnetic orders were compared without spin–orbit coupling, which is strong on Os, and can change which is lowest.", "r²SCAN can give a metal moments that are too large, or that the real one lacks, and can choose the wrong order."], "caution": "The crystal's structure or ground state is in some doubt; see the notes after the results.", "structure": {"cell": {"a": 4.027}, "sites": [["Ba", "1a", 0, 0, 0], ["Os", "1b", 0.5, 0.5, 0.5], ["O", "3c", 0, 0.5, 0.5]], "relaxed_in": "r²SCAN", "starting_structure": "a calculated one from the Materials Project"}, "values": {"is_altermagnet": false, "largest_spin_moment_within_a_sphere_μB": 0.85}, "ground_state": {"method": "r²SCAN", "program": "dft", "energy_above_hull_meV_per_atom": 96, "magnetic_order": "antiferromagnetic"}, "notes_on_the_results": {"notes": ["In the calculated order, spins are opposed in 1/6 of the Os–Os pairs at 4.03 Å and in 1/3 at 5.70 Å. The real crystal's pattern can be another.", "It isn't an altermagnet, since a translation takes one spin's atoms to the other's, which makes the two spins' bands the same at every k-point. None of the orders that were searched is one.", "The remaining notes are on the crystal's structure and ground state.", "Another structure of this formula, one built by analogy with a form of BaRuO₃, in space group P6_3/mmc, lies 46 meV per atom below the crystal.", "In its magnetic order, a distortion strains the crystal by up to 1.2%, which is averaged out in the structure that is given.", "Spin–orbit coupling takes the ground state's density of states at the Fermi level from 0.20 to 0.41 per eV per atom.", "By the formula's charges, its Os has four 5d electrons, and in an octahedron spin–orbit coupling usually leaves such an ion with no moment (J = 0). So the real crystal may well have no moments on Os, and no order of them. In our tests K₂OsBr₆ and Ba₂YIrO₆ kept their moments even with the coupling, though both are really non-magnetic (Warzanowski et al., doi:10.1103/PhysRevB.108.125120, 2023; and Hammerath et al., arXiv:1707.06027, 2017)."]}}